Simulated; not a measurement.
{"formula": "Ba2ZnSi2O7", "space_group": "C2/c", "property": "point defect", "of": {"defect": "Al on Zn's site"}, "method": {"name": "HSE06 supercell at one k-point, with the atoms held where r²SCAN left them after a search in PBEsol, and corrected for its size", "program": "VASP 6.6.1, with our DFT code for the band gap and the permittivities, and pydefect 0.10.1 for the correction"}, "notes": ["Charges from +1 to −1 were calculated, in a supercell of 72 atoms whose images lie 9.6 Å apart. There, at one mean-value k-point, away from Γ, VASP relaxed twelve defect structures with PBEsol, and then, with r²SCAN, the best at each charge that the defect held. A relaxation stops, often at its first step in the second functional, once it is predicted to gain under 4 meV more in the first or 8 meV in the second, and that gain is counted. One that runs out of steps may have up to 50 meV left. The size correction (after Kumagai and Oba) uses a static permittivity of 7.6 to 9.8 by axis.", "Only the nearest neighbours are listed, so longer bonds may be left out.", "The remaining notes are on the crystal's structure and ground state.", "The gap in r²SCAN is typically 20 to 30% too narrow, by our tests."], "caution": "Some of these results are doubtful; see the notes after them.", "structure": {"cell": {"a": 8.44, "b": 10.74, "c": 8.448, "beta": 111.07}, "sites": [["Ba", "8f", 0.2263, 0.0424, 0.4738], ["Zn", "4e", 0, 0.7416, 0.25], ["Si", "8f", 0.1141, 0.2816, 0.1371], ["O", "4e", 0, 0.3333, 0.25], ["O", "8f", 0.0286, 0.3525, 0.9555], ["O", "8f", 0.1093, 0.1323, 0.1322], ["O", "8f", 0.199, 0.1573, 0.7649]], "relaxed_in": "r²SCAN", "starting_structure": "a measured one from the Crystallography Open Database"}, "values": {"host_band_gap_eV": 5.92, "stable_charges": [1, -1], "transition_levels": [{"charges": "+1/-1", "above_valence_band_eV": 5.68, "below_conduction_band_eV": 0.24}]}, "ground_state": {"method": "r²SCAN", "program": "our DFT code", "energy_above_hull_meV_per_atom": 0, "magnetic_order": "none"}, "notes_on_the_results": {"notes": ["VASP then ran HSE06 on four of the defect's structures and on the perfect cell, with the atoms held. Those are the states that were stable in r²SCAN or might become so, and the hybrid hasn't tested any other charge. The valence-band top is the perfect cell's highest level, moved by r²SCAN's step from its k-point to the true top, and the gap of 5.9 eV is HSE06's by our DFT code.", "As the Fermi level rises through the gap, the defect's charge goes from +1 to −1. (+1/−1) lies 5.68 eV above the valence-band top and 0.24 eV below the conduction-band bottom. It takes more than one electron at once (negative U), and there the charge 0 lies 0.16 eV higher by a hydrogen-like estimate.", "Counting from the valence-band top, the study from r²SCAN's energies, in the same gap, has (+1/−1) at 5.64 eV.", "At a charge of +1, it has 4 O at 1.77 Å, where Zn had 4 O at 1.96 Å. At a charge of −1, it has 4 O at 1.75 to 1.94 Å, where Zn had 4 O at 1.96 Å, and lies 0.3 Å off the site, and one O atom has moved 1.3 Å off its site.", "HSE06 often makes so wide a gap too narrow, by a few tenths of an eV or, in the widest, by over 2 eV, so levels may lie further from one edge or both than is given, and one just inside the true gap may be missed."], "on_the_method": {"known_error": "Twenty donors' levels were 0.13 eV from measured ones on average, but the eight deeper than 0.1 eV were 0.3 off and the worst 1.2."}}, "run_times": {"this_property": ["Our DFT code, r²SCAN single point (24 atoms, 30 k-points): 13 s on 4 vCPUs (AMD EPYC).", "Our DFT code, HSE06 single point with band energies (24 atoms, 18 k-points, bands at 1 k-point): 77 s on 16 vCPUs (AMD EPYC).", "Our DFT code, r²SCAN single point with band energies (24 atoms, 63 k-points, bands at 4 k-points): 9 s on 16 vCPUs (AMD EPYC).", "Our DFT code, r²SCAN DFPT Γ-point phonons, permittivity and Born charges with their ground state (24 atoms, 30 k-points, further k-points of its own for the field's response): 55 s on 16 vCPUs (Intel Xeon).", "pydefect, finite-size charge corrections, 20 runs: 2 to 4 s each on 4 vCPUs (AMD EPYC), summing to 61 s.", "Its runs, timed or not, include those on the perfect crystal, and the semilocal search for the defect's structures."]}}